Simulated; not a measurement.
{"title": "On fluorinated monoclinic ZrO₂(-111), with 18.0 F per nm², one Zr atom takes 4 Br in exchange for the surface's halide", "sort": "ligand exchange", "process": "A model of a step in thermal atomic layer etching. Materials and reagents are varied systematically, so this pair needn't be a known or workable etch.", "surface": "fluorinated monoclinic ZrO₂(-111), with 18.0 F per nm². The reacting atom is one of the top Zr atoms, chosen for its bonds to F. As prepared it has 5 F and 3 O as neighbours, of which 1 F is terminal. But the starting surface here is a rebuilt form that a search found, 0.85 eV below the prepared one in r²SCAN+rVV10, in which the Zr atom has already come out onto the surface, 6.4 Å from its site, and has 6 F as neighbours. An O and an F have also traded sites 8 Å from that atom, which gives 0.2 eV of that gain.", "notation": "Each energy is that of its equation's right side less the left, so it's negative where energy is released. What isn't in square brackets is a gas.", "series": [{"series": "On fluorides and fluorinated surfaces, a metal atom takes 4 Br in exchange for the surface's halide", "what_changes": "the surface", "here": "fluorinated monoclinic ZrO₂(-111), with 18.0 F per nm²"}, {"series": "On fluorinated monoclinic ZrO₂(-111), with 18.0 F per nm², one Zr atom takes 4 of an anionic ligand in exchange for the surface's halide", "what_changes": "the ligand", "here": "Br"}, {"series": "On fluorinated monoclinic ZrO₂(-111), with 18.0 F per nm², one Zr atom takes one Br after another", "what_changes": "their number", "here": 4}, {"series": "On fluorides and fluorinated surfaces, a metal atom takes as many Br as its valence", "what_changes": "the surface", "here": "fluorinated monoclinic ZrO₂(-111), with 18.0 F per nm²"}], "method": {"slab": "The slab was cut from the bulk crystal, with 3 trilayers, of which the lowest is held. Some of the top layer's O were each exchanged for two F, at places that were sought with the learned potential PET-MAD and ranked in r²SCAN+rVV10. That layer is an oxyfluoride, with about a quarter of the F below the surface. Its back has the same ending, which is held too. For this record DFT relaxed all but the 48 held atoms of the slab's 132 (Zr₃₆O₄₈F₄₈), in a periodic cell of 11.97 by 12.18 Å at 114° (1.33 nm²) that is 30 Å high.", "dft": "Plane-wave PAW DFT in our DFT code, with a cutoff of 570 eV (around which the plane waves fade out), the Γ point alone, Gaussian smearing of 0.02 eV and a dipole correction. Each gas is one molecule in a box, at the same cutoff. Structures were converged on r²SCAN+rVV10's own forces, to 0.03 eV/Å unless a doubt says otherwise, by our optimiser, in which a learned potential only chooses the next point. Each energy is then a single point with a search for lower electronic states, magnetic ones included. The values in HSE06-D3(BJ), rev-vdW-DF2, RPBE and ωB97M-V are such single points on r²SCAN+rVV10's structures, and not those methods' own minima or saddles. RPBE has no dispersion term, so can put a state that dispersion binds, as it does a large adsorbed molecule, far too high.", "search": "Each changed surface was searched with the potential PET-MAD-S 1.6, learned from r²SCAN without spin, with D3(BJ) added, in 480 to 768 relaxations from random starts, short hot dynamics, ligands placed anew and hops of anions. Only forms in which every ligand is whole and bonded to the reacting atom, and no other metal atom has moved by over 1.6 Å, were counted. Those counts include a deeper search, from new starts and with more moves of anions, for the starting surface, the surface with 3 Br on its Zr atom and 3 F fewer, the surface with 4 Br on its Zr atom and 4 F fewer and the surface without its Zr atom and 4 F. The prepared surface stays the start unless DFT puts another form over 0.1 eV lower. For the surface with 3 Br on its Zr atom and 3 F fewer, DFT also relaxed a form that was found from another start, or on the matching slab of Hf. A further search began from a form of the state before that DFT had relaxed. The vacancy was also searched without the limit on moves, which found nothing over 0.1 eV below the given form. More starts were then made from these states' forms and their relatives' (with other ligands, or more or fewer, on this slab or a like one), and most were first relaxed and ranked with a second learned potential. Such a start led DFT to the given form of [the starting surface] and [the surface without its Zr atom and 4 F]. This record's counts and times leave out that ranking, and the starts that weren't kept. Molecules' shapes and spins were searched with the learned potential OrbMol-v2. DFT relaxed the lowest one or few of each, and its own lowest is given. A lower form may exist."}, "known_errors": ["This sort missed our check against the temperatures at which chlorosilanes and TiCl₄ begin to etch fluoride powders, which tests only an order. Over 17 cases, the energy of an atom's whole removal from one flat face in r²SCAN+rVV10 put 28 of 38 like pairs (74%) in the measured order, where the mark was 75% and chance gives 50%. Those cases rest on seven slabs, and no other ligand or sort of surface was tested.", "A search with twice the effort and another seed led DFT to a form of one of the changed surfaces over 0.1 eV lower in 11 of 46 repeated cases (by up to 1.33 eV). Those repeats were made without any deeper search. On halides, slabs with 1.5 to 2.1 times the atoms changed 12 cases' energies by 0.076 eV on average (2.1% of their mean size), and by at most 0.22. VASP, on the same structures and where it found the same total moments, changed 26 cases' energies by 0.035 eV on average (1.3% of their mean size), and by at most 0.18. A finer k-mesh changed 24 cases' energies by 0.007 eV on average (0.2% of their mean size), and by at most 0.08.", "With two or more ligands on the atom, one search alone can miss a far lower form. ", "Molecules and crystals passed our check of the changes between like cases, against measured or tabulated enthalpies, which include the vibrations that these energies lack. r²SCAN+rVV10's mean errors, with their shares of the enthalpies' mean size, were 0.17 eV (5%) for 19 sublimations of halides, 0.10 eV (9%) for 13 gaseous dimers and adducts, 0.31 eV (33%) for 9 gas reactions that each exchange two to four F for Cl (half of it from InF₃ alone) and 0.33 eV (35%) for 4 reactions that form gaseous acetylacetonates. In the first two groups its values mostly lie above the enthalpies. On r²SCAN+rVV10's structures the four shares were 4, 8, 50 and 52% in HSE06-D3(BJ); 11, 10, 39 and 46% in rev-vdW-DF2; 43, 42, 41 and 53% in RPBE; 4, 5, 35 and 24% in ωB97M-V.", "Energies are electronic ones, extrapolated to no smearing, with no zero-point, thermal or entropy terms and no spin–orbit coupling. They hold for this slab and coverage, and the slab's size wasn't varied for this case.", "These are differences between minima. No barrier was calculated, nor any decomposition of the ligands, and each gas is the one written molecule, though some would condense or form larger ones."], "values": [{"quantity": "energy to take up the last ligand from its acid", "definition": "[the surface with 3 Br on its Zr atom and 3 F fewer] + HBr → [the surface with 4 Br on its Zr atom and 4 F fewer] + HF", "eV": {"r²SCAN+rVV10": 0.5, "HSE06-D3(BJ)": 0.3, "rev-vdW-DF2": 0.49, "RPBE": 0.66, "ωB97M-V": 0.48}, "agreement": "The 4 methods with dispersion agree on the sign, and span 0.20 eV, or 40% of r²SCAN+rVV10's value. RPBE, without dispersion, has the same sign as r²SCAN+rVV10."}, {"quantity": "energy for the atom to leave with its ligands", "definition": "[the surface with 4 Br on its Zr atom and 4 F fewer] → [the surface without its Zr atom and 4 F] + ZrBr₄", "eV": {"r²SCAN+rVV10": 2.16, "HSE06-D3(BJ)": 2.25, "rev-vdW-DF2": 1.66, "RPBE": 0.08, "ωB97M-V": 2.3}, "agreement": "The 4 methods with dispersion agree on the sign, and span 0.64 eV, or 30% of r²SCAN+rVV10's value. RPBE, without dispersion, has the same sign as r²SCAN+rVV10."}, {"quantity": "energy for the atom to leave as its plain halide", "definition": "[the starting surface] → [the surface without its Zr atom and 4 F] + ZrF₄", "eV": {"r²SCAN+rVV10": 2.66, "HSE06-D3(BJ)": 2.46, "rev-vdW-DF2": 2.09, "RPBE": 0.89, "ωB97M-V": 2.71}, "agreement": "The 4 methods with dispersion agree on the sign, and span 0.62 eV, or 23% of r²SCAN+rVV10's value. RPBE, without dispersion, has the same sign as r²SCAN+rVV10."}, {"quantity": "energy of the whole removal from this site", "definition": "[the starting surface] + 4 HBr → [the surface without its Zr atom and 4 F] + ZrBr₄ + 4 HF", "eV": {"r²SCAN+rVV10": 3.35, "HSE06-D3(BJ)": 2.87, "rev-vdW-DF2": 2.94, "RPBE": 1.82, "ωB97M-V": 3.55}, "agreement": "The 4 methods with dispersion agree on the sign, and span 0.68 eV, or 20% of r²SCAN+rVV10's value. RPBE, without dispersion, has the same sign as r²SCAN+rVV10."}, {"quantity": "energy to take up the last ligand from another reagent", "definition": "[the surface with 3 Br on its Zr atom and 3 F fewer] + SiBr₄ → [the surface with 4 Br on its Zr atom and 4 F fewer] + SiFBr₃", "eV": {"r²SCAN+rVV10": -0.05, "HSE06-D3(BJ)": -0.11, "rev-vdW-DF2": 0.01, "RPBE": 0.2, "ωB97M-V": -0.05}, "agreement": "The 4 methods with dispersion lie on both sides of zero, and span 0.12 eV. RPBE, without dispersion, has the opposite sign to r²SCAN+rVV10."}, {"quantity": "energy of the whole removal from this site by that reagent", "definition": "[the starting surface] + 4 SiBr₄ → [the surface without its Zr atom and 4 F] + ZrBr₄ + 4 SiFBr₃", "eV": {"r²SCAN+rVV10": 1.16, "HSE06-D3(BJ)": 1.25, "rev-vdW-DF2": 1.02, "RPBE": -0.01, "ωB97M-V": 1.41}, "agreement": "The 4 methods with dispersion agree on the sign, and span 0.39 eV, or 34% of r²SCAN+rVV10's value."}], "notes": ["In the search for the surface with 4 Br on its Zr atom and 4 F fewer, the learned potential met a form 0.13 eV below its own lowest, in which a ligand was no longer bonded to the reacting atom, and which DFT didn't calculate. That form was passed over, so the state may be metastable."], "states": {"about": "All of these are r²SCAN+rVV10's, unless a key names another method. An atom's number is its place in the cell, and a bonded neighbour is any atom within about 1.3 times the sum of the covalent radii. A slab's gap and edges are those of the whole thin slab at its k-points, surface states and underside included, so they aren't the material's own. Where a molecule has no bound empty level, its LUMO is a state of its box. The dipole is the whole cell's, and is positive where its positive end is on top. Numbers differ from state to state. Positions are those of the reacting atom, its ligands and their bonded neighbours, or of the atoms around a vacancy, with the vacuum along +z.", "each": [{"state": "the starting surface", "formula": "Zr₃₆O₄₈F₄₈", "other_starts_relaxed_by_dft_lie_higher_by_eV": [0.19, 0.33, 0.33, 0.37, 0.37, 0.43, 0.43, 0.85], "bonded_neighbours_Å": {"Zr112": "F128 1.89, F131 1.89, F95 1.90, F124 2.22, F130 2.22, F127 2.24"}, "bonds_that_tie_it_to_the_surface_Å": {"Zr112": [2.22, 2.22, 2.24]}, "bader_charges_e": {"Zr112": 2.82}, "gap_eV": {"r²SCAN+rVV10": 4.6, "HSE06-D3(BJ)": 5.74}, "band_edges_from_the_vacuum_eV": {"r²SCAN+rVV10": {"highest_filled": -9.79, "lowest_empty": -5.18}, "HSE06-D3(BJ)": {"highest_filled": -10.65, "lowest_empty": -4.91}}, "dipole_e_Å": -0.2, "positions_Å": "F95 0.27 -3.77 18.82; Zr112 -0.48 -2.16 18.16; F124 -1.20 -0.70 16.65; F127 0.88 -2.41 16.40; F128 -1.99 -1.82 19.26; F130 -1.85 -3.40 16.92; F131 0.73 -0.84 18.77"}, {"state": "the surface with 3 Br on its Zr atom and 3 F fewer", "formula": "Zr₃₆O₄₈Br₃F₄₅", "other_starts_relaxed_by_dft_lie_higher_by_eV": [0.18, 0.24, 0.29, 0.31, 0.4, 1.48, 1.49, 1.52, 1.6], "bonded_neighbours_Å": {"Zr111": "F115 2.20, F119 2.21, F120 2.24, Br132 2.49, Br130 2.49, Br131 2.49"}, "bonds_that_tie_it_to_the_surface_Å": {"Zr111": [2.2, 2.21, 2.24]}, "ligands'_bonds_to_metal_atoms_Å": ["Br: Br130–Zr111 2.49", "Br: Br131–Zr111 2.49", "Br: Br132–Zr111 2.49"], "rise_from_its_starting_place_Å": 0.03, "bader_charges_e": {"Zr111": 2.44, "Br130": -0.54, "Br131": -0.55, "Br132": -0.54, "sum over the ligands": -1.63}, "gap_eV": {"r²SCAN+rVV10": 2.6, "HSE06-D3(BJ)": 3.38}, "dipole_e_Å": -0.2}, {"state": "the surface with 4 Br on its Zr atom and 4 F fewer", "formula": "Zr₃₆O₄₈Br₄F₄₄", "other_starts_relaxed_by_dft_lie_higher_by_eV": [0.09, 0.14, 0.22, 0.29, 1.41, 1.49, 1.49, 1.49], "bonded_neighbours_Å": {"Zr111": "F118 2.21, F119 2.22, Br131 2.48, Br129 2.49, Br130 2.50, Br132 2.90"}, "bonds_that_tie_it_to_the_surface_Å": {"Zr111": [2.21, 2.22]}, "ligands'_bonds_to_metal_atoms_Å": ["Br: Br129–Zr111 2.49", "Br: Br130–Zr111 2.50", "Br: Br131–Zr111 2.48", "Br: Br132–Zr102 2.67, Br132–Zr111 2.90"], "rise_from_its_starting_place_Å": 0.17, "bader_charges_e": {"Zr111": 2.37, "Br129": -0.53, "Br130": -0.54, "Br131": -0.53, "Br132": -0.61, "sum over the ligands": -2.21}, "gap_eV": {"r²SCAN+rVV10": 2.65, "HSE06-D3(BJ)": 3.43}, "band_edges_from_the_vacuum_eV": {"r²SCAN+rVV10": {"highest_filled": -7.79, "lowest_empty": -5.14}, "HSE06-D3(BJ)": {"highest_filled": -8.28, "lowest_empty": -4.85}}, "dipole_e_Å": -0.17, "positions_Å": "Zr102 -1.76 -0.33 14.70; Zr111 -0.18 -2.72 18.33; F118 -1.76 -3.42 16.95; F119 0.92 -2.49 16.41; Br129 1.59 -1.31 19.38; Br130 0.82 -4.98 18.72; Br131 -1.91 -2.67 20.11; Br132 -1.27 -0.23 17.31"}, {"state": "HBr", "formula": "HBr", "bonded_neighbours_Å": {"H1": "Br2 1.42"}, "bader_charges_e": {"H1": 0.13, "Br2": -0.13}}, {"state": "HF", "formula": "HF", "bonded_neighbours_Å": {"H1": "F2 0.92"}, "bader_charges_e": {"H1": 0.72, "F2": -0.72}}, {"state": "the surface without its Zr atom and 4 F", "formula": "Zr₃₅O₄₈F₄₄", "other_starts_relaxed_by_dft_lie_higher_by_eV": [0.06, 0.09, 0.1, 0.12, 0.15, 1.17, 1.21, 1.3, 1.33, 1.37], "bonded_neighbours_Å": {"F123": "Zr105 1.89", "F126": "Zr111 1.89", "F121": "Zr102 1.89", "Zr105": "F123 1.89, F99 2.23, O92 2.12, O109 2.15, O89 2.19, O86 2.23, O79 2.25", "F124": "Zr106 1.90", "Zr112": "F127 1.88, F117 2.12, F100 2.24, F114 2.41, O85 2.06, O109 2.15, O89 2.16", "Zr106": "F124 1.90, F119 2.19, O88 2.11, O108 2.13, O85 2.16, O91 2.25, O80 2.30"}, "gap_eV": {"r²SCAN+rVV10": 4.55, "HSE06-D3(BJ)": 5.69}, "dipole_e_Å": 0.01, "positions_Å": "Zr105 8.45 9.46 14.56; Zr106 14.61 13.20 14.60; Zr112 11.37 10.92 15.24; F121 5.50 10.90 16.69; F123 8.24 9.57 16.44; F124 14.81 12.93 16.47; F126 4.81 7.33 17.01"}, {"state": "ZrBr₄", "formula": "ZrBr₄", "bonded_neighbours_Å": {"Zr1": "Br4 2.47, Br3 2.47, Br2 2.47, Br5 2.47"}, "bader_charges_e": {"Zr1": 2.18, "Br2": -0.55, "Br3": -0.55, "Br4": -0.55, "Br5": -0.55}, "homo_lumo_gap_eV": {"r²SCAN+rVV10": 4.49, "HSE06-D3(BJ)": 5.26}, "positions_Å": "Zr1 8.51 8.47 7.66; Br2 8.68 9.46 9.92; Br3 9.40 6.17 7.70; Br4 9.83 9.84 6.08; Br5 6.15 8.44 6.95"}, {"state": "ZrF₄", "formula": "ZrF₄", "bonded_neighbours_Å": {"Zr1": "F5 1.90, F3 1.90, F2 1.90, F4 1.90"}, "bader_charges_e": {"Zr1": 2.75, "F5": -0.69}}, {"state": "SiBr₄", "formula": "SiBr₄", "bonded_neighbours_Å": {"Si1": "Br4 2.19, Br3 2.19, Br5 2.19, Br2 2.19"}, "bader_charges_e": {"Si1": 2.72, "Br5": -0.68}}, {"state": "SiFBr₃", "formula": "SiBr₃F", "bonded_neighbours_Å": {"Si1": "F2 1.58, Br3 2.18, Br4 2.18, Br5 2.18"}, "bader_charges_e": {"Si1": 2.94, "F2": -0.86, "Br5": -0.69}}]}, "run_times": ["r²SCAN+rVV10 relaxation in our DFT code, with the learned potential PET-MAD choosing the steps, 69 runs (127 to 132 atoms): 41 to 762 s each on 16 vCPUs (AMD EPYC, AMD EPYC 9755, Intel Xeon, Intel Xeon Platinum 8488C).", "r²SCAN+rVV10 single point in our DFT code, with a search for lower electronic states, 69 runs (127 to 132 atoms): 79 to 423 s each on 16 vCPUs (AMD EPYC, AMD EPYC 9755, Intel Xeon, Intel Xeon 6975P-C, Intel Xeon Platinum 8488C).", "search for low forms with the learned potential PET-MAD and D3(BJ), 18 runs (127 to 132 atoms): 859 to 6,022 s each on 16 vCPUs (AMD EPYC, Intel Xeon).", "search for low forms with the learned potential PET-MAD and D3(BJ), 2 runs (132 atoms): 2,909 to 4,368 s each on 32 vCPUs (AMD EPYC, Intel Xeon).", "rev-vdW-DF2 single point in our DFT code, with a search for lower electronic states, 5 runs (127 to 132 atoms): 52 to 159 s each on 16 vCPUs (AMD EPYC, AMD EPYC 9755).", "RPBE single point in our DFT code, with a search for lower electronic states, 5 runs (127 to 132 atoms): 44 to 87 s each on 16 vCPUs (AMD EPYC, AMD EPYC 9755, Intel Xeon 6975P-C).", "HSE06-D3(BJ) single point in our DFT code, with a search for lower electronic states, 5 runs (127 to 132 atoms): 18 to 23 s each on one H100.", "ωB97M-V single point in our DFT code, with a search for lower electronic states, 5 runs (127 to 132 atoms): 46 to 59 s each on one H100.", "search for a molecule's low forms with the learned potential OrbMol-v2, 6 runs (2 to 5 atoms): 9 to 16 s each on 8 vCPUs (AMD EPYC, Intel Xeon).", "r²SCAN+rVV10 relaxation of a molecule in our DFT code, with the learned potential OrbMol-v2 choosing the steps, 6 runs (2 to 5 atoms): 12 to 23 s each on 16 vCPUs (AMD EPYC, Intel Xeon).", "r²SCAN+rVV10 single point of a molecule in our DFT code, with a search for lower electronic states, 6 runs (2 to 5 atoms): 32 to 78 s each on 8 vCPUs (AMD EPYC, Intel Xeon).", "rev-vdW-DF2 single point of a molecule in our DFT code, with a search for lower electronic states, 6 runs (2 to 5 atoms): 18 to 37 s each on 8 vCPUs (AMD EPYC, Intel Xeon).", "RPBE single point of a molecule in our DFT code, with a search for lower electronic states, 6 runs (2 to 5 atoms): 9 to 19 s each on 8 vCPUs (AMD EPYC, Intel Xeon).", "HSE06-D3(BJ) single point of a molecule in our DFT code, with a search for lower electronic states, 2 runs (2 atoms): 19 to 21 s each on 8 vCPUs (AMD EPYC).", "ωB97M-V single point of a molecule in our DFT code, with a search for lower electronic states, 2 runs (2 atoms): 59 to 66 s each on 8 vCPUs (AMD EPYC).", "HSE06-D3(BJ) single point of a molecule in our DFT code, with a search for lower electronic states (5 atoms): 24 s on 16 vCPUs (AMD EPYC).", "ωB97M-V single point of a molecule in our DFT code, with a search for lower electronic states (5 atoms): 110 s on 16 vCPUs (Intel Xeon).", "HSE06-D3(BJ) single point of a molecule in our DFT code, with a search for lower electronic states, 3 runs (5 atoms): 11 to 12 s each on one H200.", "ωB97M-V single point of a molecule in our DFT code, with a search for lower electronic states, 2 runs (5 atoms): 14 to 17 s each on one H200.", "ωB97M-V single point of a molecule in our DFT code, with a search for lower electronic states (5 atoms): 17 s on one H100."]}